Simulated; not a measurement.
{"formula": "Ac3Al2RhO9", "space_group": "P-3m1", "property": "vacancy", "of": {"defect": "O vacancy", "site": ["O", "6i", 0.1723, 0.8277, 0.1756], "charge": 0}, "method": {"name": "r²SCAN supercell, relaxed in a fixed cell", "program": "dft", "known_error": "In 25 pure metals the vacancy's energy was 0.3 eV from the measured one on average and up to 1.1 eV off, and O's in twelve oxides 0.8 eV and up to 1.9; no alloy or metallic compound was checked, and of magnetic compounds only two oxides, whose O vacancies were 0.3 and 0.9 eV too high."}, "notes": ["It is in a supercell of 120 atoms that repeats every 11.0 Å.", "In the compound the chemical potential of O is at most its element's, and wherever it is lower, the vacancy costs less by as much.", "Only the neutral defect was calculated, though in a crystal with a gap a charged one may cost less.", "An element's sites are numbered in the order in which the structure lists them.", "The values leave out spin–orbit coupling.", "The remaining notes are on the crystal's structure and ground state.", "In our tests on compounds of Rh, Ir, Pd, Pt or Au with oxygen or a halogen, the gap in r²SCAN was typically 30 to 50% narrower than HSE06's, which may itself be too wide."], "values": {"formation_energy_with_its_atom_put_in_its_element_eV": 4.17, "the_same_with_no_atom_moved_eV": 5.17, "element_as": "O₂ molecules", "change_of_net_moment_muB": 0.0}, "structure": {"cell": {"a": 5.517, "c": 6.782}, "sites": [["Al", "2d", "1/3", "2/3", 0.3425], ["Rh", "1a", 0, 0, 0], ["Ac", "1b", 0, 0, 0.5], ["Ac", "2d", "1/3", "2/3", 0.8371], ["O", "3f", 0.5, 0, 0.5], ["O", "6i", 0.1723, 0.8277, 0.1756]], "relaxed_in": "r²SCAN", "starting_structure": "a calculated one from the Alexandria database"}, "ground_state": {"method": "r²SCAN", "program": "dft", "energy_above_hull_meV_per_atom": 3, "magnetic_order": "none"}, "notes_on_the_results": {"notes": ["Of the sites that DFT relaxed, the cheapest is O2.", "Relaxing moves the nearest atoms: 1 Al by 0.12 Å outwards; 1 Rh by 0.29 Å inwards.", "The crystal's gap in r²SCAN is 2.17 eV, and the vacancy leaves 2.0 electrons in it, about 0.3 eV above the valence band. Further filled levels lie up to about 0.3 eV above the valence band.", "A learned potential (PET-OMat) gave DFT its first guess. It finds the crystal itself ready to distort, which may be its own error, so it didn't look for other minima, and one may be lower. A further site was relaxed only with that potential, which puts O1 higher, though it can misrank them."]}, "run_times": {"this_property": ["The learned potential PET-OMat, relaxations of a supercell with a vacancy (119 atoms, 2 defect positions): 64 s on 16 vCPUs (Intel Xeon).", "r²SCAN relaxation in a fixed cell, 2 runs (9 k-points): 19 min (119 atoms, 7 steps) and 19 min (120 atoms, 4 steps) on 16 vCPUs (Intel Xeon).", "r²SCAN single point, 4 runs (119 atoms): from 4.9 min (9 k-points, spin-polarised) to 6.2 min (9 k-points) on 16 vCPUs, summing to 23 min.", "r²SCAN single point, 2 runs (15 atoms): 16 s (72 k-points) and 21 s (144 k-points) on 4 vCPUs (Intel Xeon).", "Together these used 17 vCPU-hours.", "Its runs, timed or not, include those on the perfect crystal, but not any shared ones behind its element's energy."]}}